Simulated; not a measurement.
{"formula": "C11H6ClO3P", "space_group": "P-1", "property": "electric field gradients and quadrupole couplings", "method": {"name": "r²SCAN+rVV10", "program": "dft", "known_error": "In our tests on 74 crystals, 83 quadrupole couplings of various elements lay typically 10% from the measured ones, and within 25% four times in five, though small ones can be far off."}, "notes": ["The gradients are for atoms at rest. Vzz is the tensor's principal value of largest size. A coupling is the size of eQVzz/h, for the isotope's tabulated quadrupole moment Q (Stone, IAEA, INDC(NDS)-0833, 2021). A site's number counts its element's sites in the structure's order.", "Our tests had no ²H. Where water or a CH₃, NH₃ or NH₄ group turns, a measured coupling is an average, and can be far smaller.", "The remaining notes are on the crystal's structure and ground state.", "In a crystal of molecules, the gap in r²SCAN+rVV10 was typically 35 to 45% narrower than by G₀W₀ in our tests."], "structure": {"cell": {"a": 6.876, "b": 8.263, "c": 10.111, "alpha": 104.67, "beta": 101.11, "gamma": 113.16}, "sites": [["C", "2i", 0.1672, 0.2843, 0.1985], ["C", "2i", 0.1811, 0.1189, 0.1971], ["C", "2i", 0.1895, 0.4091, 0.3264], ["C", "2i", 0.2185, 0.08, 0.3215], ["C", "2i", 0.2239, 0.3714, 0.4553], ["C", "2i", 0.2389, 0.4987, 0.5849], ["C", "2i", 0.2403, 0.2041, 0.4547], ["C", "2i", 0.2641, 0.4626, 0.7099], ["C", "2i", 0.2737, 0.1698, 0.5883], ["C", "2i", 0.282, 0.2999, 0.711], ["C", "2i", 0.2857, 0.9989, 0.593], ["H", "2i", 0.1413, 0.314, 0.0999], ["H", "2i", 0.165, 0.0198, 0.0968], ["H", "2i", 0.1821, 0.5392, 0.3319], ["H", "2i", 0.2292, 0.9522, 0.3167], ["H", "2i", 0.2299, 0.6262, 0.583], ["H", "2i", 0.271, 0.5564, 0.8093], ["P", "2i", 0.4033, 0.1426, 0.8855], ["O", "2i", 0.2623, 0.8681, 0.4943], ["O", "2i", 0.3033, 0.277, 0.8419], ["O", "2i", 0.3222, 0.9809, 0.7289], ["Cl", "2i", 0.2576, 0.6945, 0.0929]], "relaxed_in": "r²SCAN+rVV10", "starting_structure": "a measured one from the Crystallography Open Database"}, "values": {"sites": {"C1": {"Vzz_1e21_V_per_m2": 3.04, "asymmetry": 0.16}, "C2": {"Vzz_1e21_V_per_m2": 3.28, "asymmetry": 0.14}, "C3": {"Vzz_1e21_V_per_m2": 3.16, "asymmetry": 0.26}, "C4": {"Vzz_1e21_V_per_m2": 3.11, "asymmetry": 0.38}, "C5": {"Vzz_1e21_V_per_m2": 2.69, "asymmetry": 0.18}, "C6": {"Vzz_1e21_V_per_m2": 4.07, "asymmetry": 0.13}, "C7": {"Vzz_1e21_V_per_m2": 2.63, "asymmetry": 0.48}, "C8": {"Vzz_1e21_V_per_m2": 2.28, "asymmetry": 0.54}, "C9": {"Vzz_1e21_V_per_m2": -0.86, "asymmetry": 0.3}, "C10": {"Vzz_1e21_V_per_m2": -4.06, "asymmetry": 0.31}, "C11": {"Vzz_1e21_V_per_m2": -3.86, "asymmetry": 0.31}, "H1": {"Vzz_1e21_V_per_m2": 2.87, "asymmetry": 0.06, "isotope": "2H", "quadrupole_coupling_size_MHz": 0.198, "highest_NQR_line_MHz": 0.152}, "H2": {"Vzz_1e21_V_per_m2": 2.86, "asymmetry": 0.05, "isotope": "2H", "quadrupole_coupling_size_MHz": 0.198, "highest_NQR_line_MHz": 0.151}, "H3": {"Vzz_1e21_V_per_m2": 2.81, "asymmetry": 0.06, "isotope": "2H", "quadrupole_coupling_size_MHz": 0.194, "highest_NQR_line_MHz": 0.149}, "H4": {"Vzz_1e21_V_per_m2": 2.88, "asymmetry": 0.05, "isotope": "2H", "quadrupole_coupling_size_MHz": 0.199, "highest_NQR_line_MHz": 0.151}, "H5": {"Vzz_1e21_V_per_m2": 2.74, "asymmetry": 0.05, "isotope": "2H", "quadrupole_coupling_size_MHz": 0.189, "highest_NQR_line_MHz": 0.144}, "H6": {"Vzz_1e21_V_per_m2": 2.88, "asymmetry": 0.07, "isotope": "2H", "quadrupole_coupling_size_MHz": 0.199, "highest_NQR_line_MHz": 0.153}, "P": {"Vzz_1e21_V_per_m2": -16.3, "asymmetry": 0.07}, "O1": {"Vzz_1e21_V_per_m2": -14.7, "asymmetry": 0.06, "isotope": "17O", "quadrupole_coupling_size_MHz": 9.1, "highest_NQR_line_MHz": 2.73}, "O2": {"Vzz_1e21_V_per_m2": 14.8, "asymmetry": 0.4, "isotope": "17O", "quadrupole_coupling_size_MHz": 9.15, "highest_NQR_line_MHz": 2.67}, "O3": {"Vzz_1e21_V_per_m2": 14.1, "asymmetry": 0.25, "isotope": "17O", "quadrupole_coupling_size_MHz": 8.74, "highest_NQR_line_MHz": 2.59}, "Cl": {"Vzz_1e21_V_per_m2": 22.1, "asymmetry": 0.06, "Vzz_axis": "towards a neighbouring P", "isotope": "35Cl", "quadrupole_coupling_size_MHz": 43.7, "highest_NQR_line_MHz": 21.9}}}, "ground_state": {"method": "r²SCAN+rVV10", "program": "dft", "energy_above_hull_meV_per_atom": 249, "magnetic_order": "none"}, "notes_on_the_results": {"notes": ["By Löwdin's projections, Cl's p orbital along the axis of Vzz holds 1.49 electrons, and the two across it 1.92 each on average. These counts move charge from anions to cations, so they compare only between sites with like neighbours, and to about 0.03 electron. In our tests such counts followed large changes of a gradient, but not always those of about 10%."]}, "run_times": {"this_property": ["r²SCAN+rVV10 single point with electric field gradients (44 atoms, 96 k-points): 31 s on 16 vCPUs (Intel Xeon).", "r²SCAN+rVV10 single point (44 atoms, 96 k-points): 68 s on 16 vCPUs (Intel Xeon).", "Together these used 26 vCPU-minutes."]}}